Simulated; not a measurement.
{"fragment": "CH3C(C)CHC(CH3)CHO", "formula": "C7H8O", "face": "Ru(10-11)", "about": "Part of a network of reactions for the thermal atomic layer deposition of Ru on itself. The slab was cut from the crystal at rev-vdW-DF2's lattice (a = 2.711, c = 4.276 Å), and is 6.5 Å thick, with its lowest 50% of atoms held. In rev-vdW-DF2 its surface energy is 10% above that of the lowest face that was tried, (0001). In rev-vdW-DF2's tests of this slab with Cl, CO and an adatom, a finer k-mesh than the energies' moved an energy of adsorption by up to 0.02 eV (1.0%), a wider cell (where the site was the same) by 0.008 eV (0.4%), and more held layers by 0.09 eV (4.8%), where the percentages are of those energies' mean size.", "method": "Plane-wave PAW DFT. rev-vdW-DF2 made the structures and vibrations, from starts that learned potentials proposed, and r²SCAN+rVV10, optB88-vdW and RPBE are single points on those structures. optB88-vdW is close kin to rev-vdW-DF2, so their agreement shows little, and RPBE has no dispersion, so it binds large fragments too weakly. A star marks what is adsorbed. Each fragment is alone in its cell on a clean face, where a film that grows is crowded and rough. Energies are electronic, with no zero-point energy unless they say so. The slab is Ru56, with its lowest 28 atoms held, in a cell of 0.93 nm² by 25 Å, with a dipole correction. Its k-mesh is 2×2 shifted for structures and 3×3 for energies, which are extrapolated from a Gaussian smearing of 0.2 eV. Each energy had a search for lower electronic states. rev-vdW-DF2's also tested for a magnet, and the other methods have spin only where it found one. Free molecules and solids were relaxed in rev-vdW-DF2 too, in cells and meshes of their own, and each method has one cutoff for them and the slab. Atoms count as bonded within 1.22 times the sum of their covalent radii plus 0.1 Å, and hollows of different stacking aren't told apart. Wavenumbers are with the slab held still, so by the reduced mass the stretch of a bond to one of its atoms is too low, by up to about half where that atom is much the lighter.", "search": "The learned potential PET-MAD relaxed 112 starts, which were made by docking it at random sites. It then tried 96 changes to the lowest. Another learned potential relaxed 144 more starts. DFT relaxed 5 of the proposed structures.", "known_errors": ["Against 9 binding energies of H, O and small molecules on Ru, Rh and Ir, derived from measurements, the mean absolute error was 0.33 eV (29% of the mean size) in rev-vdW-DF2, 0.49 (43%) in r²SCAN+rVV10, 0.33 (29%) in optB88-vdW and 0.29 (25%) in RPBE. In rev-vdW-DF2, all of them were too strong. RPBE's error is mostly that of NH₃ and two alkanes, which it binds too weakly or not at all. In rev-vdW-DF2, 7 differences between them of over 0.2 eV (0.61 on average) were 25% off, and 100% had the right sign. So rev-vdW-DF2 missed our pass mark (0.2 eV and 25%, with differences under 50% off and 85% right in sign). Trends between faces are barely tested. No measured case had a halogen, a precursor or a large ligand, or was on Mo or a compound.", "A random 75 early fragments were searched again, about three times as hard and from another seed. In rev-vdW-DF2 that found a state over 0.1 eV lower (3% of a mean formation energy) in 6 of them, by at most 0.8 eV. The larger ones among them had had about 50 to 65 starts on PET-MAD, where later ones have 112."], "first_starts_that_became_something_else_on_PET-MAD": {"CH3C(C)CHC(CH3)CO* + H*": 5, "cyclo[C(CH3)CCH(O)C(CH3)CH]*": 3, "cyclo[C(CH3)CCH(C(CH3)(CHO))]*": 2, "CH3CCCHC(CH3)CHO*": 1}, "formation_energy_eV": {"reaction": "7 CH4(g) + H2O(g) → CH3C(C)CHC(CH3)CHO* + 11 H2(g)", "rev-vdW-DF2": 4.36, "r²SCAN+rVV10": 4.89, "optB88-vdW": 4.49, "RPBE": 7.46, "range": "3.10 eV, 58% of their mean size (0.53 eV without RPBE)", "signs": "agree"}, "in_rev-vdW-DF2": {"bonded": "C to 4 Ru; C to 1 Ru (×3); C to 2 Ru; O to 2 Ru", "bonds_to_the_slab_Å": {"C1–Ru(s)": [2.02, 2.14, 2.17, 2.44], "C2–Ru(s)": [2.21], "C7–Ru(s)": [2.19], "C9–Ru(s)": [2.17], "C14–Ru(s)": [2.21, 2.46], "O16–Ru(s)": [2.12, 2.17]}, "own_bonds_Å": {"C1–C2": 1.45, "C2–C3": 1.51, "C2–C7": 1.45, "C7–C9": 1.49, "C9–C10": 1.52, "C9–C14": 1.47, "C14–O16": 1.39}, "bader_charge_e": -1.28, "bader_charges_e": {"C1": -0.56, "C2": -0.06, "C3": 0.03, "C7": -0.12, "C9": -0.08, "C10": 0.02, "C14": 0.34, "O16": -1.0}, "work_function_eV": {"clean": 5.2, "with_it": 4.32}, "d_band_centre_of_the_bonded_atoms_when_clean_eV": -1.38, "largest_move_of_a_slab_atom_Å": 0.14, "wavenumbers_cm-1": "116 129 150 168 188 216 245 250 308 323 343 367 413 422 476 482 546 571 628 751 817 871 901 956 980 997 1005 1046 1124 1179 1214 1250 1261 1340 1348 1356 1412 1414 1420 1421 2676 2891 2917 2960 2981 2984 2990 3008", "poses_and_their_eV_above_it_on_the_structures_mesh": [["C to 4 Ru; C to 1 Ru (×3); C to 2 Ru; O to 2 Ru", 0.0], ["C to 4 Ru; C to 1 Ru (×3); C to 2 Ru; H to 1 Ru; O to 2 Ru", 0.08], ["C to 4 Ru; C to 1 Ru (×4); O to 2 Ru", 0.21], ["C to 4 Ru; C to 1 Ru (×4); O to 1 Ru", 0.33], ["C to 4 Ru; C to 1 Ru (×3); C to 2 Ru; H to 1 Ru; O to 2 Ru", 0.33]], "structure_Å": "C1 0.00 0.00 0.96; C2 -0.46 -0.84 2.04; C3 0.51 -1.50 3.00; H4 1.52 -1.53 2.58; H5 0.19 -2.53 3.24; H6 0.53 -0.92 3.94; C7 -1.86 -1.22 2.10; H8 -2.06 -2.11 2.71; C9 -3.05 -0.33 1.90; C10 -3.09 0.92 2.76; H11 -2.19 1.53 2.64; H12 -3.96 1.55 2.51; H13 -3.17 0.62 3.82; C14 -4.34 -0.95 1.58; H15 -5.22 -0.46 2.07; O16 -4.49 -2.32 1.48; Ru(s) 1.44 1.16 -0.18; Ru(s) 1.48 -1.49 -0.27; Ru(s) -1.13 -1.59 0.08; Ru(s) -1.19 1.34 0.01; Ru(s) -3.38 -0.13 -0.24; Ru(s) -6.06 -0.12 0.03; Ru(s) -3.43 -2.88 -0.27; Ru(s) -6.08 -2.85 0.09"}, "run_times": ["a search for a fragment's poses with the learned potential PET-MAD (72 atoms): 406 s on 16 vCPUs (AMD EPYC).", "relaxations with a learned potential, and not DFT (72 atoms): 30 s on one shared H100.", "rev-vdW-DF2 relaxation of a slab, 6 runs (56 to 72 atoms): 27 to 188 s each on 16 vCPUs (AMD EPYC, Intel Xeon).", "rev-vdW-DF2 single point on a slab, with a search for lower electronic states, 3 runs (56 to 72 atoms): 19 to 386 s each on 16 vCPUs (AMD EPYC).", "r²SCAN+rVV10 single point on a slab, with a search for lower electronic states, 2 runs (56 to 72 atoms): 107 to 255 s each on 16 vCPUs (AMD EPYC, Intel Xeon).", "optB88-vdW single point on a slab, with a search for lower electronic states, 2 runs (56 to 72 atoms): 43 to 68 s each on 16 vCPUs (AMD EPYC, Intel Xeon).", "RPBE single point on a slab, with a search for lower electronic states, 2 runs (56 to 72 atoms): 29 to 53 s each on 16 vCPUs (AMD EPYC, Intel Xeon).", "rev-vdW-DF2 force constants of an adsorbate by finite differences in the DFT code, 3 runs (72 atoms): 364 to 830 s each on 16 vCPUs (AMD EPYC, Intel Xeon)."]}